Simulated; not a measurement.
{"formula": "Ca7Sn6", "space_group": "Pnma", "property": "Mössbauer parameters", "of": {"nucleus": "119Sn"}, "method": {"name": "r²SCAN", "program": "dft", "known_error": "In our tests its isomer shifts missed 27 measured ones by 0.12 mm/s on average, and its splittings were typically a quarter off, and too large for tin(II)."}, "notes": ["The parameters are for atoms at rest. Velocities are for the γ ray of 23.87 keV. The splitting has the sign of eQVzz, for the excited level's tabulated quadrupole moment Q of −132 mb (Stone, IAEA, INDC(NDS)-0833, 2021). A site's number counts its element's sites in the structure's order.", "The isomer shift is against CaSnO₃ or SnO₂, from the density at the nucleus by a straight line that is fitted to the measured shifts of 27 sites. How well it ranks similar crystals hasn't been tested.", "Spin–orbit coupling is left out, which can move the gradients at and beside Sn. In our tests it moved some heavy elements' by next to nothing, and Bi's in Bi₂Se₃ by over half.", "Where the asymmetry is near 1, the signs and Vzz's axis say little."], "structure": {"cell": {"a": 7.893, "b": 23.805, "c": 8.486}, "sites": [["Ca", "4c", 0.166, 0.25, 0.0069], ["Ca", "8d", 0.0032, 0.6639, 0.3246], ["Ca", "8d", 0.1693, 0.5209, 0.1757], ["Ca", "8d", 0.1698, 0.6478, 0.8193], ["Sn", "4c", 0.0441, 0.25, 0.3663], ["Sn", "4c", 0.293, 0.25, 0.6131], ["Sn", "8d", -0.0007, 0.058, 0.4482], ["Sn", "8d", 0.1601, 0.0989, 0.9745]], "relaxed_in": "r²SCAN", "starting_structure": "a calculated one from the Materials Project"}, "values": {"sites": {"Sn1": {"isomer_shift_mm_per_s": 1.92, "quadrupole_splitting_mm_per_s": -1.56, "Vzz_1e21_V_per_m2": 18.3, "asymmetry": 0.4, "Vzz_axis": "towards a neighbouring Sn"}, "Sn2": {"isomer_shift_mm_per_s": 1.91, "quadrupole_splitting_mm_per_s": -0.97, "Vzz_1e21_V_per_m2": 11.4, "asymmetry": 0.44, "Vzz_axis": "towards a neighbouring Sn"}, "Sn3": {"isomer_shift_mm_per_s": 2.07, "quadrupole_splitting_mm_per_s": 1.13, "Vzz_1e21_V_per_m2": -13.4, "asymmetry": 0.32, "Vzz_axis": "at 68° to its shortest bond (to Sn)"}, "Sn4": {"isomer_shift_mm_per_s": 1.97, "quadrupole_splitting_mm_per_s": -1.35, "Vzz_1e21_V_per_m2": 14.3, "asymmetry": 0.95, "Vzz_axis": "towards a neighbouring Sn"}}, "mean_isomer_shift_mm_per_s": 1.98}, "ground_state": {"method": "r²SCAN", "program": "dft", "energy_above_hull_meV_per_atom": 11, "magnetic_order": "none"}, "notes_on_the_results": {"notes": ["By Löwdin's projections, Sn1's valence shell holds 1.43 s and 3.37 p electrons, of which the p orbital along the axis of Vzz holds 0.89 electrons, and the two across it 1.24 each on average; Sn3's valence shell holds 1.45 s and 3.08 p electrons, of which the p orbital along the axis of Vzz holds 1.20 electrons, and the two across it 0.94 each on average; Sn4's valence shell holds 1.47 s and 3.36 p electrons, of which the p orbital along the axis of Vzz holds 0.92 electrons, and the two across it 1.22 each on average. These counts move charge from anions to cations, so they compare only between sites with like neighbours, and to about 0.03 electron. In our tests such counts followed large changes of a gradient, but not always those of about 10%. In a few test crystals an s electron was worth about +3.6 mm/s of shift, and a p electron −0.4."]}, "run_times": {"this_property": ["r²SCAN single point with electric field gradients, 2 runs (52 atoms): 70 s (40 k-points) and 2.5 min (72 k-points) on 16 vCPUs (AMD EPYC).", "r²SCAN single point (52 atoms, 72 k-points): 2.0 min on 16 vCPUs (AMD EPYC).", "Together these used 91 vCPU-minutes."]}}